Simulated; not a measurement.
{"formula": "In2Cr3F8", "space_group": "P-1", "property": "lattice thermal conductivity", "of": {"temperature_K": 300}, "method": {"name": "the phonons' Boltzmann equation with three-phonon, four-phonon and isotope scattering but none by spins, and wave-like tunnelling between branches, on forces from r²SCAN+U+rVV10", "program": "The DFT code, phono3py 4.13 and FourPhonon 1.3, with our own scripts for the force constants", "known_error": "Our test against measurement left out runs that failed such a check."}, "notes": ["The crystal is taken as perfectly ordered, and any mixing of its elements on one kind of site, as in a solid solution, would usually lower the conductivity, and greatly if their masses differ widely.", "The forces are those of the antiferromagnetic state that was calculated, at 0 K. Heat that the spins carry is left out, and so is their scattering of phonons. That scattering would lower the lattice's part, above all where the spins are disordered. In our test at 300 K, MnF₂, MnO and MnTe, and NiO and Fe₂O₃ with a U, came out at 0.7 to 1.4 times their measured conductivities, but Cr₂O₃ at 3.4 times.", "An element's sites are numbered in the order in which the structure lists them.", "Wavevectors q are in the reciprocal axes of the conventional cell.", "The remaining notes are on the crystal's structure and ground state.", "In our tests on five chlorides and bromides, the gap in r²SCAN with a U was up to 1.5 eV too narrow. We have tested no fluoride, whose gap may be several eV too narrow.", "r²SCAN+U+rVV10 can choose the wrong magnetic order, or give one to a crystal that really has none."], "caution": "Some of these results are doubtful; see the notes after them.", "structure": {"cell": {"a": 5.44, "b": 5.856, "c": 7.681, "alpha": 66.29, "beta": 84.86, "gamma": 77.6}, "sites": [["In", "2i", 0.0996, 0.678, 0.5995], ["Cr", "1a", 0, 0, 0], ["Cr", "2i", 0.4672, 0.2513, 0.0614], ["F", "2i", 0.203, 0.8902, 0.8048], ["F", "2i", 0.1727, 0.3642, 0.9003], ["F", "2i", 0.3339, 0.8628, 0.1306], ["F", "2i", 0.2896, 0.3027, 0.2722]], "relaxed_in": "r²SCAN+U+rVV10 (U = 1 eV on Cr)", "starting_structure": "a calculated one from the Alexandria database"}, "values": {"conductivity_W_per_m_K": null}, "ground_state": {"method": "r²SCAN+U+rVV10", "program": "dft", "energy_above_hull_meV_per_atom": 148, "magnetic_order": "antiferromagnetic"}, "notes_on_the_results": {"notes": ["The conductivity isn't settled, since much of the heat would pass by tunnelling between modes, which this method overestimates in a crystal of weakly bound layers, chains or molecules.", "The solution itself came to 0.93 W/(m K), as a mean over directions. That and the figures below may be far off, and count as no values. The force constants were fitted to the forces in 70 randomly displaced supercells, with Born charges found by perturbation theory with PBEsol+U, on the crystal as relaxed in that, with a U of 2.8 eV on Cr.", "By direction, the solution came to 1.38 W/(m K) along a, 0.86 along b and 0.57 along c, and its principal values are 0.48, 0.85 and 1.46. The lowest lies 5° from the normal to a and b. The lowest isn't settled, since much of it is tunnelling between modes, which this method overestimates across weakly bound layers or chains.", "The heat capacity is 2.16 MJ/(m³ K). In displacements as large as classical thermal motion's, the cubic forces are 25% of the harmonic ones. The strongest bonds set that figure, which says little of a loosely held atom. Over all the modes, most of which carry little heat, the phonons' widths are on average 6.2% of their frequencies. Four-phonon collisions make 18% of the scattering of those that carry the heat.", "Half of the heat is carried by phonons below 30 cm⁻¹, and nine tenths below 210, in a spectrum that reaches 565 and whose widest gap runs from 314 to 363. Half is carried by free paths of over 6.1 nm, in modes that hold 1.3% of the heat capacity. Half is carried by phonons that are faster than 1.5 km/s, and half by those that live longer than 4.0 ps. These medians follow whichever modes still carry the heat, so more scattering can raise them.", "By frequency, in steps of 50 cm⁻¹ from zero, the shares of the heat are 70, 10, 5, 5, 3, 1, 0, 0 and 1%, with 4% above 450. By branch, counted from the lowest at each wavevector, the first 6 carry 21, 28, 21, 3, 2 and 1%, and the other 33 together 24%.", "These are the 8 modes with the largest shares of the heat on this mesh of 693 wavevectors, each with its number of equivalent wavevectors, its frequency, speed and lifetime, and their joint share: branch 3 at q = (1/11, 0, 0), ×2, 21 cm⁻¹, 3.4 km/s, 14 ps, 2.2%; branch 2 at q = (1/11, 1/9, 1/9), ×2, 14 cm⁻¹, 2.1 km/s, 30 ps, 1.9%; branch 2 at q = (0, 1/9, −2/63), ×2, 12 cm⁻¹, 2.1 km/s, 26 ps, 1.8%; branch 2 at q = (1/11, 0, 0), ×2, 10 cm⁻¹, 2.0 km/s, 34 ps, 1.8%; branch 3 at q = (0, 0, 1/7), ×2, 14 cm⁻¹, 2.0 km/s, 22 ps, 1.4%; branch 2 at q = (0, 1/9, 1/9), ×2, 14 cm⁻¹, 2.2 km/s, 18 ps, 1.4%; branch 3 at q = (0, 1/9, 1/9), ×2, 20 cm⁻¹, 2.8 km/s, 11 ps, 1.4%; branch 1 at q = (0, 1/9, −2/63), ×2, 10 cm⁻¹, 1.9 km/s, 23 ps, 1.4%. The modes nearest Γ also stand for the longer waves that the mesh misses, so their shares, and those of the lowest frequencies, depend on the mesh. The four-phonon rates are sampled at random, so the lifetime and share of a mode that is scattered mostly that way can be far off.", "It would be 19% higher without four-phonon scattering, the same with one isotope of each element, and the same by relaxation times, which treat every collision as resisting the flow. Tunnelling between modes gives 30% of it, or 0.28 W/(m K), which is left out of the shares of the heat above. Our own correction for the longest sound waves, which phono3py's mesh samples poorly, gives 8% of the conductivity. In grains of 100 nm, whose walls scatter every phonon, it is 0.85 W/(m K), or 91% as much. That includes 0.28 W/(m K) of tunnelling, which was calculated again with the walls' scattering added to the modes' widths. Of the heat in those grains, tunnelling aside, half is carried below 34 cm⁻¹ and nine tenths below 229, and the lowest three branches carry 65%. Tunnelling isn't calculated again for the mean values without four-phonon scattering and with one isotope of each element, but is held at 0.28 W/(m K).", "By the fitted force constants, the lowest optical mode at Γ is 45 cm⁻¹, with 78% of its kinetic energy on In and 15% on F; and the lowest mode of the waves that double the cell, at q = (0, 0, 1/2), is 17 cm⁻¹, moving the atoms mostly along a, with 43% of its kinetic energy on In, 29% on F and 28% on Cr (18% on Cr2). Under 40 cm⁻¹ the fit can be off by tens of cm⁻¹, and can hide a weak instability. A mode can be low because its atoms are heavy, so these shares needn't show which atom is held most loosely.", "At 300 K its phonons are strongly damped. Heat then also shifts their frequencies, which is left out, and can change the value by a third or more.", "In its harmonic spectrum, by frozen waves, a mode at Γ or on the zone's boundary is too soft, beside the calculation's noise, to be sure of its frequency or that it's real.", "The remaining notes are on the crystal's structure and ground state.", "The crystal's relaxation moved far from the starting structure.", "The lowest calculated mixture of competing phases rests on the fitted energy of Cr, with which that metal's compounds are usually off by 0.1 eV for each of its atoms, and seldom by over 0.3. Alloys and other metal-rich compounds of Cr are left out in r²SCAN+U+rVV10, and one of them might lower the mixture."]}, "run_times": {"this_property": ["Drawing of randomly displaced supercells: 2 s on 4 vCPUs (AMD EPYC).", "r²SCAN+U+rVV10 single point, 74 runs (spin-polarised): from 32 s (78 atoms, 4 k-points) to 3.9 min (130 atoms, 9 k-points) on 16 vCPUs (AMD EPYC), summing to 1.7 h.", "PBEsol+U single point, 2 runs (26 atoms, 24 k-points, spin-polarised): 12 to 13 s each on 16 vCPUs (AMD EPYC).", "PBEsol+U search for the lowest filling of the orbitals (26 atoms, 8 k-points, spin-polarised, light settings): 15 s on 4 vCPUs (AMD EPYC).", "PBEsol+U relaxation, 3 runs (26 atoms, spin-polarised): from 13 s (24 k-points, 2 steps) to 32 s (96 k-points, 2 steps) on 16 vCPUs (AMD EPYC), summing to 74 s.", "PBEsol+U single point with band energies, 2 runs (26 atoms, 96 k-points, spin-polarised): 46 s (bands at 46 k-points) and 53 s (bands at 91 k-points) on 16 vCPUs (AMD EPYC).", "PBEsol+U DFPT permittivity and Born charges with their ground state (26 atoms, 36 k-points, further k-points of its own for the field's response, spin-polarised): 3.8 min on 16 vCPUs (AMD EPYC).", "phono3py and FourPhonon, phonon Boltzmann transport with three-phonon scattering and randomly sampled four-phonon processes, after a fit of force constants to given forces (13 atoms, 693 three-phonon q-points): 9.9 min on 16 vCPUs (AMD EPYC).", "Together these used 32 vCPU-hours."]}}